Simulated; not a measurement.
{"formula": "TlAlBr4", "space_group": "P2/c", "property": "refractive index and optical absorption", "method": {"name": "r²SCAN with spin–orbit coupling, by independent particles, with the shift that would give HSE06's gap without the coupling, and without excitons, local fields or phonons", "program": "dft", "known_error": "In our tests it missed 15 measured gaps of compounds of Tl, Pb or Bi by 0.4 eV on average, mostly too low, and eight refractive indices were 4% too high."}, "notes": ["Each transition is smeared by 0.1 eV, which limits how well an onset is placed.", "In our tests on five halides of Tl or Pb, HSE06's gap with the coupling was 0.4 to 1.0 eV narrower than the measured one.", "The remaining notes are on the crystal's structure and ground state.", "Without spin–orbit coupling, the gap in r²SCAN+rVV10 of a halide of Tl or Pb is typically about 10% too narrow.", "With spin–orbit coupling a gap in r²SCAN+rVV10 is usually too narrow, so it needn't be nearer the real one than the gap without."], "structure": {"cell": {"a": 8.583, "b": 7.377, "c": 13.104, "beta": 106.31}, "sites": [["Tl", "2e", 0, 0.1061, 0.25], ["Tl", "2f", 0.5, 0.6372, 0.25], ["Al", "4g", 0.2885, 0.2162, 0.0468], ["Br", "4g", 0.1545, 0.4264, 0.123], ["Br", "4g", 0.2019, 0.2554, 0.864], ["Br", "4g", 0.2168, 0.0704, 0.5892], ["Br", "4g", 0.436, 0.2654, 0.3933]], "relaxed_in": "r²SCAN+rVV10", "starting_structure": "a calculated one from the Materials Project"}, "values": {"refractive_index_at_long_wavelengths": 1.9, "electronic_permittivity": 3.6, "refractive_index_at_589_nm": 1.95, "refractive_index_at_589_nm_by_polarisation": {"at 31° from c": 1.92, "along b": 1.96, "at 14° from a": 1.97}, "birefringence_at_long_wavelengths": 0.037, "birefringence_at_589_nm": 0.042, "abbe_number": 24, "onset_of_direct_absorption_at_1_per_μm_eV": 4.64, "onset_above_band_gap_eV": 0.07, "onset_of_direct_absorption_at_10_per_μm_eV": 4.86, "direct_absorption_at_589_nm_per_μm": 0, "efficiency_of_an_ideal_solar_cell_0.5_μm_thick_by_direct_absorption_percent": 0.0}, "ground_state": {"method": "r²SCAN+rVV10", "program": "dft", "energy_above_hull_meV_per_atom": 0, "magnetic_order": "none"}, "notes_on_the_results": {"notes": ["Every transition is moved up by 0.48 eV, which without the coupling would make the least direct gap 4.96 eV, as in HSE06. The coupling narrows r²SCAN's least direct gap by 0.38 eV, to 4.10 eV, which the shift makes 4.58 eV. It narrows r²SCAN's band gap by 0.39 eV, and the same change turns the 4.96 eV in HSE06 into 4.57 eV.", "The polarisations' onsets lie close together: their spread, from where one reaches 1 per μm to where all do, is 0.07 eV.", "Up to 12 eV, the mean ε₂, smoothed, has peaks of 3.0 at 5.3 eV, 4.3 at 6.6 eV, 4.7 at 8.6 eV and 4.1 at 10.4 eV.", "Without the coupling, by the same functional and shift, absorption would reach 1 per μm at 5.16 eV, which is 0.20 eV above its band gap of 4.96 eV; the spread between polarisations would be 0.18 eV; the index at 589 nm would be 1.93; the Abbe number would be 26.7; a film's efficiency would be 0.0%."]}, "run_times": {"this_property": ["r²SCAN single point (24 atoms, 12 k-points): 13 s on 4 vCPUs (AMD EPYC).", "r²SCAN single point (24 atoms, 60 k-points): 9 s on 16 vCPUs (AMD EPYC).", "r²SCAN single point with band energies, 2 runs (24 atoms, 12 k-points): 8 s (bands at 16 k-points) and 14 s (bands at 59 k-points) on 16 vCPUs (AMD EPYC).", "HSE06 single point with band energies (24 atoms, 8 k-points, bands at 5 k-points): 30 s on 32 vCPUs (AMD EPYC).", "r²SCAN+SOC single point with band energies (24 atoms, 12 k-points, with a search for the band edges over many further k-points): 36 s on 16 vCPUs (AMD EPYC).", "r²SCAN+SOC single point with independent-particle optics (24 atoms, 24 k-points, 192-point k-mesh for the optics, 274 empty bands): 37 min on 32 vCPUs (AMD EPYC).", "r²SCAN single point with independent-particle optics (24 atoms, 24 k-points, 192-point k-mesh for the optics, 137 empty bands): 2.9 min on 16 vCPUs (AMD EPYC).", "r²SCAN single point with independent-particle optics (24 atoms, 24 k-points, 137 empty bands): 14 min on 4 vCPUs (AMD EPYC).", "Together these used 22 vCPU-hours."]}}